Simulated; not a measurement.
{"series": "exchange with a surface group, as the site's atoms change (reaction: PH₃(g) + Cl* → PH₂* + HCl(g); crystal: Si; face: (001)-2×1; cover of the other sites: Cl)", "what_changes": "the site's atoms", "about": "These values are gathered from the members' own records, and the series may have further members that aren't given here. A pair of members is compared in the methods that have both. The methods disagree on it if two put it in opposite orders, each by more than any stated margin, and it's otherwise too close to tell if one is within that margin. Signs are counted likewise. A percentage is null where the mean size is within the margin. Agreement between methods doesn't show that they're right.", "quantities": [{"quantity": "the barrier from the lowest earlier minimum on the surface to the saddle, in eV", "methods_and_checks": [{"for": ["at a surface Ge atom next to Ge"], "about": "Plane-wave PAW DFT on slabs in the DFT code, with no zero-point terms. A learned potential proposed the structures, r²SCAN+rVV10 converged them, and any other method is a single point on those. This sort of step hasn't been checked against measurements. Where 17 of our saddles' energies from the gas were set against experiments, mostly for small molecules on silicon and metals, r²SCAN+rVV10 was off by 0.38 eV on average (70% of their mean size), and too low in 16. On the same structures the error was 0.30 eV (55%) in rev-vdW-DF2, 0.28 eV (51%) in RPBE. RPBE has no dispersion term, so can put a state that dispersion binds, as it does a large adsorbed molecule, far too high. The methods' agreement is therefore also counted without it."}, {"for": ["at a surface Ge atom next to Si", "at a surface Si atom"], "about": "Plane-wave PAW DFT on slabs in the DFT code, with no zero-point terms. A learned potential proposed the structures, r²SCAN+rVV10 converged them, and any other method is a single point on those. This sort of step hasn't been checked against measurements. Where 17 of our saddles' energies from the gas were set against experiments, mostly for small molecules on silicon and metals, r²SCAN+rVV10 was off by 0.38 eV on average (70% of their mean size), and too low in 16. On the same structures the error was 0.30 eV (55%) in rev-vdW-DF2, 0.28 eV (51%) in RPBE. RPBE has no dispersion term, so can put a state that dispersion binds, as it does a large adsorbed molecule, far too high. The methods' agreement is therefore also counted without it. A value “on a cluster” is a hybrid's on the slab, corrected to the named method on a cluster that is cut from it, and so isn't independent of that hybrid's."}], "members": [{"member": "at a surface Ge atom next to Ge", "note": "Its own record lists a doubt.", "r²SCAN+rVV10": 0.66, "HSE06-D3(BJ)": 0.61, "rev-vdW-DF2": 0.67, "RPBE": 1.42, "ωB97M-V": 0.81}, {"member": "at a surface Ge atom next to Si", "note": "Its own record lists a doubt.", "r²SCAN+rVV10": 0.67, "CCSD(T) on a cluster": 0.81, "HSE06-D3(BJ)": 0.62, "rev-vdW-DF2": 0.67, "RPBE": 1.42, "ωB97M-V": 0.83}, {"member": "at a surface Si atom", "note": "Its own record lists a doubt.", "r²SCAN+rVV10": 0.94, "CCSD(T) on a cluster": 1.13, "HSE06-D3(BJ)": 0.88, "rev-vdW-DF2": 0.92, "RPBE": 1.65, "ωB97M-V": 1.14}], "agreement": {"margin": 0.03, "all methods but RPBE and CCSD(T) on a cluster": {"on_each_member's_sign": {"agree": 3, "disagree": 0}, "on_each_pair's_order": {"agree": 2, "disagree": 0, "too_close_to_tell": 1}}, "all methods": {"on_each_member's_sign": {"agree": 3, "disagree": 0}, "on_each_pair's_order": {"agree": 2, "disagree": 0, "too_close_to_tell": 1}}, "HSE06-D3(BJ) against r²SCAN+rVV10": {"on_each_member's_sign": {"agree": 3, "disagree": 0}, "on_each_pair's_order": {"agree": 2, "disagree": 0, "too_close_to_tell": 1}, "mean_difference": -0.0533, "mean_absolute_difference_as_percent_of_the_mean_size": 7.0, "mean_absolute_difference_in_changes_between_members_as_percent_of_their_mean_size": 3.6}, "rev-vdW-DF2 against r²SCAN+rVV10": {"on_each_member's_sign": {"agree": 3, "disagree": 0}, "on_each_pair's_order": {"agree": 2, "disagree": 0, "too_close_to_tell": 1}, "mean_difference": -0.00333, "mean_absolute_difference_as_percent_of_the_mean_size": 1.3, "mean_absolute_difference_in_changes_between_members_as_percent_of_their_mean_size": 10.7}, "ωB97M-V against r²SCAN+rVV10": {"on_each_member's_sign": {"agree": 3, "disagree": 0}, "on_each_pair's_order": {"agree": 2, "disagree": 0, "too_close_to_tell": 1}, "mean_difference": 0.17, "mean_absolute_difference_as_percent_of_the_mean_size": 22.5, "mean_absolute_difference_in_changes_between_members_as_percent_of_their_mean_size": 17.9}, "RPBE against r²SCAN+rVV10": {"on_each_member's_sign": {"agree": 3, "disagree": 0}, "on_each_pair's_order": {"agree": 2, "disagree": 0, "too_close_to_tell": 1}, "mean_difference": 0.74, "mean_absolute_difference_as_percent_of_the_mean_size": 97.8, "mean_absolute_difference_in_changes_between_members_as_percent_of_their_mean_size": 17.9}, "CCSD(T) on a cluster against r²SCAN+rVV10": {"on_each_member's_sign": {"agree": 2, "disagree": 0}, "on_each_pair's_order": {"agree": 1, "disagree": 0}, "mean_difference": 0.165, "mean_absolute_difference_as_percent_of_the_mean_size": 20.5, "mean_absolute_difference_in_changes_between_members_as_percent_of_their_mean_size": 18.5}}}, {"quantity": "the largest rise on the whole way from the reactants to the products, any desorption included, in eV", "methods_and_checks": [{"for": ["at a surface Ge atom next to Ge"], "about": "Plane-wave PAW DFT on slabs in the DFT code, with no zero-point terms. A learned potential proposed the structures, r²SCAN+rVV10 converged them, and any other method is a single point on those. This sort of step hasn't been checked against measurements. Where 17 of our saddles' energies from the gas were set against experiments, mostly for small molecules on silicon and metals, r²SCAN+rVV10 was off by 0.38 eV on average (70% of their mean size), and too low in 16. On the same structures the error was 0.30 eV (55%) in rev-vdW-DF2, 0.28 eV (51%) in RPBE. RPBE has no dispersion term, so can put a state that dispersion binds, as it does a large adsorbed molecule, far too high. The methods' agreement is therefore also counted without it."}, {"for": ["at a surface Ge atom next to Si", "at a surface Si atom"], "about": "Plane-wave PAW DFT on slabs in the DFT code, with no zero-point terms. A learned potential proposed the structures, r²SCAN+rVV10 converged them, and any other method is a single point on those. This sort of step hasn't been checked against measurements. Where 17 of our saddles' energies from the gas were set against experiments, mostly for small molecules on silicon and metals, r²SCAN+rVV10 was off by 0.38 eV on average (70% of their mean size), and too low in 16. On the same structures the error was 0.30 eV (55%) in rev-vdW-DF2, 0.28 eV (51%) in RPBE. RPBE has no dispersion term, so can put a state that dispersion binds, as it does a large adsorbed molecule, far too high. The methods' agreement is therefore also counted without it. A value “on a cluster” is a hybrid's on the slab, corrected to the named method on a cluster that is cut from it, and so isn't independent of that hybrid's."}], "members": [{"member": "at a surface Ge atom next to Ge", "note": "Its own record lists a doubt.", "r²SCAN+rVV10": 0.66, "HSE06-D3(BJ)": 0.61, "rev-vdW-DF2": 0.67, "RPBE": 1.48, "ωB97M-V": 0.81}, {"member": "at a surface Ge atom next to Si", "note": "Its own record lists a doubt.", "r²SCAN+rVV10": 0.67, "CCSD(T) on a cluster": 0.81, "HSE06-D3(BJ)": 0.62, "rev-vdW-DF2": 0.67, "RPBE": 1.48, "ωB97M-V": 0.83}, {"member": "at a surface Si atom", "note": "Its own record lists a doubt.", "r²SCAN+rVV10": 0.94, "CCSD(T) on a cluster": 1.13, "HSE06-D3(BJ)": 0.88, "rev-vdW-DF2": 0.92, "RPBE": 1.72, "ωB97M-V": 1.14}], "agreement": {"margin": 0.03, "all methods but RPBE and CCSD(T) on a cluster": {"on_each_member's_sign": {"agree": 3, "disagree": 0}, "on_each_pair's_order": {"agree": 2, "disagree": 0, "too_close_to_tell": 1}}, "all methods": {"on_each_member's_sign": {"agree": 3, "disagree": 0}, "on_each_pair's_order": {"agree": 2, "disagree": 0, "too_close_to_tell": 1}}, "HSE06-D3(BJ) against r²SCAN+rVV10": {"on_each_member's_sign": {"agree": 3, "disagree": 0}, "on_each_pair's_order": {"agree": 2, "disagree": 0, "too_close_to_tell": 1}, "mean_difference": -0.0533, "mean_absolute_difference_as_percent_of_the_mean_size": 7.0, "mean_absolute_difference_in_changes_between_members_as_percent_of_their_mean_size": 3.6}, "rev-vdW-DF2 against r²SCAN+rVV10": {"on_each_member's_sign": {"agree": 3, "disagree": 0}, "on_each_pair's_order": {"agree": 2, "disagree": 0, "too_close_to_tell": 1}, "mean_difference": -0.00333, "mean_absolute_difference_as_percent_of_the_mean_size": 1.3, "mean_absolute_difference_in_changes_between_members_as_percent_of_their_mean_size": 10.7}, "ωB97M-V against r²SCAN+rVV10": {"on_each_member's_sign": {"agree": 3, "disagree": 0}, "on_each_pair's_order": {"agree": 2, "disagree": 0, "too_close_to_tell": 1}, "mean_difference": 0.17, "mean_absolute_difference_as_percent_of_the_mean_size": 22.5, "mean_absolute_difference_in_changes_between_members_as_percent_of_their_mean_size": 17.9}, "RPBE against r²SCAN+rVV10": {"on_each_member's_sign": {"agree": 3, "disagree": 0}, "on_each_pair's_order": {"agree": 2, "disagree": 0, "too_close_to_tell": 1}, "mean_difference": 0.803, "mean_absolute_difference_as_percent_of_the_mean_size": 106.2, "mean_absolute_difference_in_changes_between_members_as_percent_of_their_mean_size": 14.3}, "CCSD(T) on a cluster against r²SCAN+rVV10": {"on_each_member's_sign": {"agree": 2, "disagree": 0}, "on_each_pair's_order": {"agree": 1, "disagree": 0}, "mean_difference": 0.165, "mean_absolute_difference_as_percent_of_the_mean_size": 20.5, "mean_absolute_difference_in_changes_between_members_as_percent_of_their_mean_size": 18.5}}}, {"quantity": "the saddle's energy from the gas, in eV", "methods_and_checks": [{"for": ["at a surface Ge atom next to Ge"], "about": "Plane-wave PAW DFT on slabs in the DFT code, with no zero-point terms. A learned potential proposed the structures, r²SCAN+rVV10 converged them, and any other method is a single point on those. This sort of step hasn't been checked against measurements. Where 17 of our saddles' energies from the gas were set against experiments, mostly for small molecules on silicon and metals, r²SCAN+rVV10 was off by 0.38 eV on average (70% of their mean size), and too low in 16. On the same structures the error was 0.30 eV (55%) in rev-vdW-DF2, 0.28 eV (51%) in RPBE. RPBE has no dispersion term, so can put a state that dispersion binds, as it does a large adsorbed molecule, far too high. The methods' agreement is therefore also counted without it."}, {"for": ["at a surface Ge atom next to Si", "at a surface Si atom"], "about": "Plane-wave PAW DFT on slabs in the DFT code, with no zero-point terms. A learned potential proposed the structures, r²SCAN+rVV10 converged them, and any other method is a single point on those. This sort of step hasn't been checked against measurements. Where 17 of our saddles' energies from the gas were set against experiments, mostly for small molecules on silicon and metals, r²SCAN+rVV10 was off by 0.38 eV on average (70% of their mean size), and too low in 16. On the same structures the error was 0.30 eV (55%) in rev-vdW-DF2, 0.28 eV (51%) in RPBE. RPBE has no dispersion term, so can put a state that dispersion binds, as it does a large adsorbed molecule, far too high. The methods' agreement is therefore also counted without it. A value “on a cluster” is a hybrid's on the slab, corrected to the named method on a cluster that is cut from it, and so isn't independent of that hybrid's."}], "members": [{"member": "at a surface Ge atom next to Ge", "note": "Its own record lists a doubt.", "r²SCAN+rVV10": 0.53, "HSE06-D3(BJ)": 0.43, "rev-vdW-DF2": 0.54, "RPBE": 1.48, "ωB97M-V": 0.66}, {"member": "at a surface Ge atom next to Si", "note": "Its own record lists a doubt.", "r²SCAN+rVV10": 0.54, "CCSD(T) on a cluster": 0.66, "HSE06-D3(BJ)": 0.44, "rev-vdW-DF2": 0.54, "RPBE": 1.48, "ωB97M-V": 0.67}, {"member": "at a surface Si atom", "note": "Its own record lists a doubt.", "r²SCAN+rVV10": 0.82, "CCSD(T) on a cluster": 0.98, "HSE06-D3(BJ)": 0.71, "rev-vdW-DF2": 0.8, "RPBE": 1.72, "ωB97M-V": 0.99}], "agreement": {"margin": 0.03, "all methods but RPBE and CCSD(T) on a cluster": {"on_each_member's_sign": {"agree": 3, "disagree": 0}, "on_each_pair's_order": {"agree": 2, "disagree": 0, "too_close_to_tell": 1}}, "all methods": {"on_each_member's_sign": {"agree": 3, "disagree": 0}, "on_each_pair's_order": {"agree": 2, "disagree": 0, "too_close_to_tell": 1}}, "HSE06-D3(BJ) against r²SCAN+rVV10": {"on_each_member's_sign": {"agree": 3, "disagree": 0}, "on_each_pair's_order": {"agree": 2, "disagree": 0, "too_close_to_tell": 1}, "mean_difference": -0.103, "mean_absolute_difference_as_percent_of_the_mean_size": 16.4, "mean_absolute_difference_in_changes_between_members_as_percent_of_their_mean_size": 3.4}, "rev-vdW-DF2 against r²SCAN+rVV10": {"on_each_member's_sign": {"agree": 3, "disagree": 0}, "on_each_pair's_order": {"agree": 2, "disagree": 0, "too_close_to_tell": 1}, "mean_difference": -0.00333, "mean_absolute_difference_as_percent_of_the_mean_size": 1.6, "mean_absolute_difference_in_changes_between_members_as_percent_of_their_mean_size": 10.3}, "ωB97M-V against r²SCAN+rVV10": {"on_each_member's_sign": {"agree": 3, "disagree": 0}, "on_each_pair's_order": {"agree": 2, "disagree": 0, "too_close_to_tell": 1}, "mean_difference": 0.143, "mean_absolute_difference_as_percent_of_the_mean_size": 22.8, "mean_absolute_difference_in_changes_between_members_as_percent_of_their_mean_size": 13.8}, "RPBE against r²SCAN+rVV10": {"on_each_member's_sign": {"agree": 3, "disagree": 0}, "on_each_pair's_order": {"agree": 2, "disagree": 0, "too_close_to_tell": 1}, "mean_difference": 0.93, "mean_absolute_difference_as_percent_of_the_mean_size": 147.6, "mean_absolute_difference_in_changes_between_members_as_percent_of_their_mean_size": 17.2}, "CCSD(T) on a cluster against r²SCAN+rVV10": {"on_each_member's_sign": {"agree": 2, "disagree": 0}, "on_each_pair's_order": {"agree": 1, "disagree": 0}, "mean_difference": 0.14, "mean_absolute_difference_as_percent_of_the_mean_size": 20.6, "mean_absolute_difference_in_changes_between_members_as_percent_of_their_mean_size": 14.3}}}, {"quantity": "the adsorption energy, in eV", "methods_and_checks": [{"for": ["at a surface Ge atom next to Ge"], "about": "Plane-wave PAW DFT on slabs in the DFT code, with no zero-point terms. A learned potential proposed the structures, r²SCAN+rVV10 converged them, and any other method is a single point on those. This sort of step hasn't been checked against measurements. Where 17 of our saddles' energies from the gas were set against experiments, mostly for small molecules on silicon and metals, r²SCAN+rVV10 was off by 0.38 eV on average (70% of their mean size), and too low in 16. On the same structures the error was 0.30 eV (55%) in rev-vdW-DF2, 0.28 eV (51%) in RPBE. RPBE has no dispersion term, so can put a state that dispersion binds, as it does a large adsorbed molecule, far too high. The methods' agreement is therefore also counted without it."}, {"for": ["at a surface Ge atom next to Si", "at a surface Si atom"], "about": "Plane-wave PAW DFT on slabs in the DFT code, with no zero-point terms. A learned potential proposed the structures, r²SCAN+rVV10 converged them, and any other method is a single point on those. This sort of step hasn't been checked against measurements. Where 17 of our saddles' energies from the gas were set against experiments, mostly for small molecules on silicon and metals, r²SCAN+rVV10 was off by 0.38 eV on average (70% of their mean size), and too low in 16. On the same structures the error was 0.30 eV (55%) in rev-vdW-DF2, 0.28 eV (51%) in RPBE. RPBE has no dispersion term, so can put a state that dispersion binds, as it does a large adsorbed molecule, far too high. The methods' agreement is therefore also counted without it. A value “on a cluster” is a hybrid's on the slab, corrected to the named method on a cluster that is cut from it, and so isn't independent of that hybrid's."}], "members": [{"member": "at a surface Ge atom next to Ge", "note": "Its own record lists a doubt.", "r²SCAN+rVV10": -0.13, "HSE06-D3(BJ)": -0.17, "rev-vdW-DF2": -0.13, "RPBE": 0.06, "ωB97M-V": -0.15}, {"member": "at a surface Ge atom next to Si", "note": "Its own record lists a doubt.", "r²SCAN+rVV10": -0.13, "CCSD(T) on a cluster": -0.15, "HSE06-D3(BJ)": -0.17, "rev-vdW-DF2": -0.13, "RPBE": 0.06, "ωB97M-V": -0.15}, {"member": "at a surface Si atom", "note": "Its own record lists a doubt.", "r²SCAN+rVV10": -0.12, "CCSD(T) on a cluster": -0.15, "HSE06-D3(BJ)": -0.17, "rev-vdW-DF2": -0.12, "RPBE": 0.07, "ωB97M-V": -0.14}], "agreement": {"margin": 0.03, "all methods but RPBE and CCSD(T) on a cluster": {"on_each_member's_sign": {"agree": 3, "disagree": 0}, "on_each_pair's_order": {"agree": 0, "disagree": 0, "too_close_to_tell": 3}}, "all methods": {"on_each_member's_sign": {"agree": 0, "disagree": 3}, "on_each_pair's_order": {"agree": 0, "disagree": 0, "too_close_to_tell": 3}}, "HSE06-D3(BJ) against r²SCAN+rVV10": {"on_each_member's_sign": {"agree": 3, "disagree": 0}, "on_each_pair's_order": {"agree": 0, "disagree": 0, "too_close_to_tell": 3}, "mean_difference": -0.0433, "mean_absolute_difference_as_percent_of_the_mean_size": 34.2, "mean_absolute_difference_in_changes_between_members_as_percent_of_their_mean_size": null}, "rev-vdW-DF2 against r²SCAN+rVV10": {"on_each_member's_sign": {"agree": 3, "disagree": 0}, "on_each_pair's_order": {"agree": 0, "disagree": 0, "too_close_to_tell": 3}, "mean_difference": 0.0, "mean_absolute_difference_as_percent_of_the_mean_size": 0.0, "mean_absolute_difference_in_changes_between_members_as_percent_of_their_mean_size": null}, "ωB97M-V against r²SCAN+rVV10": {"on_each_member's_sign": {"agree": 3, "disagree": 0}, "on_each_pair's_order": {"agree": 0, "disagree": 0, "too_close_to_tell": 3}, "mean_difference": -0.02, "mean_absolute_difference_as_percent_of_the_mean_size": 15.8, "mean_absolute_difference_in_changes_between_members_as_percent_of_their_mean_size": null}, "RPBE against r²SCAN+rVV10": {"on_each_member's_sign": {"agree": 0, "disagree": 3}, "on_each_pair's_order": {"agree": 0, "disagree": 0, "too_close_to_tell": 3}, "mean_difference": 0.19, "mean_absolute_difference_as_percent_of_the_mean_size": 150.0, "mean_absolute_difference_in_changes_between_members_as_percent_of_their_mean_size": null}, "CCSD(T) on a cluster against r²SCAN+rVV10": {"on_each_member's_sign": {"agree": 2, "disagree": 0}, "on_each_pair's_order": {"agree": 0, "disagree": 0, "too_close_to_tell": 1}, "mean_difference": -0.025, "mean_absolute_difference_as_percent_of_the_mean_size": 20.0, "mean_absolute_difference_in_changes_between_members_as_percent_of_their_mean_size": null}}}, {"quantity": "the reaction energy, in eV", "methods_and_checks": [{"for": ["at a surface Ge atom next to Ge"], "about": "Plane-wave PAW DFT on slabs in the DFT code, with no zero-point terms. A learned potential proposed the structures, r²SCAN+rVV10 converged them, and any other method is a single point on those. This sort of step hasn't been checked against measurements. Where 17 of our saddles' energies from the gas were set against experiments, mostly for small molecules on silicon and metals, r²SCAN+rVV10 was off by 0.38 eV on average (70% of their mean size), and too low in 16. On the same structures the error was 0.30 eV (55%) in rev-vdW-DF2, 0.28 eV (51%) in RPBE. RPBE has no dispersion term, so can put a state that dispersion binds, as it does a large adsorbed molecule, far too high. The methods' agreement is therefore also counted without it."}, {"for": ["at a surface Ge atom next to Si", "at a surface Si atom"], "about": "Plane-wave PAW DFT on slabs in the DFT code, with no zero-point terms. A learned potential proposed the structures, r²SCAN+rVV10 converged them, and any other method is a single point on those. This sort of step hasn't been checked against measurements. Where 17 of our saddles' energies from the gas were set against experiments, mostly for small molecules on silicon and metals, r²SCAN+rVV10 was off by 0.38 eV on average (70% of their mean size), and too low in 16. On the same structures the error was 0.30 eV (55%) in rev-vdW-DF2, 0.28 eV (51%) in RPBE. RPBE has no dispersion term, so can put a state that dispersion binds, as it does a large adsorbed molecule, far too high. The methods' agreement is therefore also counted without it. A value “on a cluster” is a hybrid's on the slab, corrected to the named method on a cluster that is cut from it, and so isn't independent of that hybrid's."}], "members": [{"member": "at a surface Ge atom next to Ge", "note": "Its own record lists a doubt.", "r²SCAN+rVV10": 0.17, "HSE06-D3(BJ)": 0.07, "rev-vdW-DF2": 0.15, "RPBE": 0.27, "ωB97M-V": 0.14}, {"member": "at a surface Ge atom next to Si", "note": "Its own record lists a doubt.", "r²SCAN+rVV10": 0.19, "CCSD(T) on a cluster": 0.1, "HSE06-D3(BJ)": 0.08, "rev-vdW-DF2": 0.17, "RPBE": 0.29, "ωB97M-V": 0.16}, {"member": "at a surface Si atom", "note": "Its own record lists a doubt.", "r²SCAN+rVV10": 0.46, "CCSD(T) on a cluster": 0.4, "HSE06-D3(BJ)": 0.34, "rev-vdW-DF2": 0.42, "RPBE": 0.54, "ωB97M-V": 0.46}], "agreement": {"margin": 0.03, "all methods but RPBE and CCSD(T) on a cluster": {"on_each_member's_sign": {"agree": 3, "disagree": 0}, "on_each_pair's_order": {"agree": 2, "disagree": 0, "too_close_to_tell": 1}}, "all methods": {"on_each_member's_sign": {"agree": 3, "disagree": 0}, "on_each_pair's_order": {"agree": 2, "disagree": 0, "too_close_to_tell": 1}}, "HSE06-D3(BJ) against r²SCAN+rVV10": {"on_each_member's_sign": {"agree": 3, "disagree": 0}, "on_each_pair's_order": {"agree": 2, "disagree": 0, "too_close_to_tell": 1}, "mean_difference": -0.11, "mean_absolute_difference_as_percent_of_the_mean_size": 40.2, "mean_absolute_difference_in_changes_between_members_as_percent_of_their_mean_size": 6.9}, "rev-vdW-DF2 against r²SCAN+rVV10": {"on_each_member's_sign": {"agree": 3, "disagree": 0}, "on_each_pair's_order": {"agree": 2, "disagree": 0, "too_close_to_tell": 1}, "mean_difference": -0.0267, "mean_absolute_difference_as_percent_of_the_mean_size": 9.8, "mean_absolute_difference_in_changes_between_members_as_percent_of_their_mean_size": 6.9}, "ωB97M-V against r²SCAN+rVV10": {"on_each_member's_sign": {"agree": 3, "disagree": 0}, "on_each_pair's_order": {"agree": 2, "disagree": 0, "too_close_to_tell": 1}, "mean_difference": -0.02, "mean_absolute_difference_as_percent_of_the_mean_size": 7.3, "mean_absolute_difference_in_changes_between_members_as_percent_of_their_mean_size": 10.3}, "RPBE against r²SCAN+rVV10": {"on_each_member's_sign": {"agree": 3, "disagree": 0}, "on_each_pair's_order": {"agree": 2, "disagree": 0, "too_close_to_tell": 1}, "mean_difference": 0.0933, "mean_absolute_difference_as_percent_of_the_mean_size": 34.1, "mean_absolute_difference_in_changes_between_members_as_percent_of_their_mean_size": 6.9}, "CCSD(T) on a cluster against r²SCAN+rVV10": {"on_each_member's_sign": {"agree": 2, "disagree": 0}, "on_each_pair's_order": {"agree": 1, "disagree": 0}, "mean_difference": -0.075, "mean_absolute_difference_as_percent_of_the_mean_size": 23.1, "mean_absolute_difference_in_changes_between_members_as_percent_of_their_mean_size": 11.1}}}]}